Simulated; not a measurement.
{"formula": "SrZn2As2", "space_group": "Pnma", "property": "relaxed structure and formation energy", "method": {"name": "r²SCAN", "program": "dft", "known_error": "On compounds other than oxides and halides in our tests, it missed measured formation enthalpies by 0.06 eV per atom and volumes by 1.6% on average. Its competing phases and elements may have used any of our builds. Put on one zero, their energies agreed within 0.13 meV per atom in nine of ten, but about one magnetic run in fifty ended in another state."}, "notes": ["A learned potential took the relaxation's first steps, and DFT finished it. No distortion of lower symmetry was looked for, except any that an order of spins or orbitals brings, so the crystal may be unstable against one.", "The hull is built from a list of measured and predicted phases of these elements, in the same method. Most of those were relaxed by a learned potential and then loosely by DFT, which in a few left the potential's cell as it was.", "A label such as Zn1 counts that element's sites, in the structure's order.", "The formation energy is relative to fcc Sr (ferromagnetic in r²SCAN, unlike the real metal; the moments lower that metal by about 8 meV per Sr atom), hcp Zn and black As (not its usual form)."], "values": {"formation_energy_eV_per_atom": -0.786, "energy_above_hull_meV_per_atom": 29, "cohesive_energy_eV_per_atom": 2.88, "band_gap_eV": 0.86, "gap_is_direct": true, "least_direct_gap_eV": 0.86, "density_g_per_cm3": 5.57, "volume_Å3_per_atom": 21.95, "magnetic_order": "none", "dimensions_of_bonding": 3, "is_polar": false, "nearest_neighbours_Å": {"Zn–As": 2.47, "Sr–As": 3.19}, "neighbours": {"Sr": "7 As at 3.19 to 3.47 Å and 1 Zn at 3.28 Å", "Zn1": "4 As (1 at 2.48, 2 at 2.53 and 1 at 2.58 Å) and 2 Zn at 2.94 Å [ZnAs₄ tetrahedron]", "Zn2": "4 As (2 at 2.47, 1 at 2.49 and 1 at 2.61 Å) [ZnAs₄ tetrahedron, angles 98 to 117°]", "As1": "4 Zn (1 at 2.49, 2 at 2.53 and 1 at 2.58 Å) and 4 Sr (2 at 3.39 and 2 at 3.47 Å)", "As2": "4 Zn (2 at 2.47, 1 at 2.48 and 1 at 2.61 Å) and 3 Sr (1 at 3.19 and 2 at 3.21 Å)"}, "lowest_mixture_of_other_formulas": [{"formula": "Sr2Zn2As3", "space_group": "C2/m", "share_of_atoms": 0.688, "formation_energy_eV_per_atom": -0.954, "structure_is_from": "the Materials Project"}, {"formula": "Zn3As2", "space_group": "I4_1/acd", "share_of_atoms": 0.263, "formation_energy_eV_per_atom": -0.221, "structure_is_from": "the Materials Project"}, {"formula": "Sr4Zn51", "space_group": "R-3", "share_of_atoms": 0.049, "formation_energy_eV_per_atom": -0.219, "structure_is_from": "the Materials Project"}], "energy_above_that_mixture_meV_per_atom": -62}, "structure": {"cell": {"a": 9.914, "b": 4.135, "c": 10.708}, "sites": [["Sr", "4c", 0.2497, 0.25, 0.1824], ["Zn", "4c", 0.4089, 0.25, 0.4508], ["Zn", "4c", 0.4459, 0.25, 0.8897], ["As", "4c", 0.0207, 0.25, 0.8319], ["As", "4c", 0.1599, 0.25, 0.4687]], "relaxed_in": "r²SCAN", "before_relaxation": {"source": "a calculated one from the Alexandria database", "space_group": "Pnma", "cell": {"a": 10.003, "b": 4.18, "c": 10.819}, "sites": [["Sr", "4c", 0.2483, 0.25, 0.1836], ["Zn", "4c", 0.4099, 0.25, 0.4519], ["Zn", "4c", 0.4439, 0.25, 0.8898], ["As", "4c", 0.0233, 0.25, 0.8306], ["As", "4c", 0.1605, 0.25, 0.4707]]}}, "notes_on_the_results": {"notes": ["Through its 7 As, Sr shares faces with 2 Sr and 1 Zn, edges with 2 Sr and 8 Zn, and corners with 8 Sr and 9 Zn. Through its 4 As, Zn1 shares a face with 1 Sr, edges with 3 Sr and 2 Zn, and corners with 6 Sr and 8 Zn (Zn–As–Zn 110 to 149°). Through its 4 As, Zn2 shares edges with 5 Sr and 2 Zn, and corners with 3 Sr and 8 Zn (Zn–As–Zn 113 to 149°).", "The crystal lies 29 meV per atom above another structure of this formula, one from the Materials Project in space group P-3m1. That structure has a formation energy of −0.815 eV per atom and 22.4 Å³ per atom, and is listed with 5 atoms in its primitive cell. On its own mesh of k-points, that structure's gap is 0.7 eV in r²SCAN (a full calculation, which looks between those k-points, may find it up to 1 eV narrower, or closed). The Materials Project or the COD lists a sample in that space group.", "The relaxed crystal is itself among the listed phases, one built by analogy with a form of BaZn₂As₂.", "No moments survive from a start with parallel spins.", "The band gap is direct, at Γ.", "At its size, the gap in r²SCAN is typically 20 to 40% too narrow, by our tests, and can be under half the real one."]}, "run_times": {"relaxation_and_ground_state": ["The learned potential PET-MAD, first guess at the structure, which DFT may not use (20 atoms): 15 s on 4 vCPUs (AMD EPYC).", "r²SCAN single point, 3 runs (20 atoms): from 26 s (24 k-points, spin-polarised) to 37 s (96 k-points) on 4 vCPUs (AMD EPYC), summing to 92 s.", "r²SCAN relaxation (20 atoms, 40 k-points, 5 steps): 14 s on 16 vCPUs (AMD EPYC).", "r²SCAN single point with band energies, 2 runs (20 atoms, 72 k-points): 12 s (bands at 15 k-points) and 30 s (bands at 84 k-points) on 16 vCPUs (AMD EPYC).", "r²SCAN single point with band energies, 2 runs (20 atoms, 72 k-points, bands at 6 k-points): 32 to 33 s each on 4 vCPUs (AMD EPYC).", "Together these used 26 vCPU-minutes."]}}